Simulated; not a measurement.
{"formula": "Sr2MgBiSb", "space_group": "Cmc2_1", "property": "point defect", "of": {"defect": "Li on Mg's site"}, "method": {"name": "DD-RSH-CAM supercell at one k-point, with the atoms held where r²SCAN+rVV10 left them after a search in PBEsol, and corrected for its size", "program": "VASP 6.6.1, with our DFT code for the band gap and the permittivities, and pydefect 0.10.1 for the correction", "known_error": "Four deep acceptors' levels were 0.4 to 1.2 eV deeper than measured."}, "notes": ["Charges from +1 to −1 were calculated, in a supercell of 50 atoms whose images lie 12.2 Å apart. There, at one mean-value k-point, away from Γ, VASP relaxed eight defect structures with PBEsol, and then, with r²SCAN+rVV10, the best at each charge that the defect held. A relaxation stops, often at its first step in the second functional, once it is predicted to gain under 4 meV more in the first or 8 meV in the second, and that gain is counted. One that runs out of steps may have up to 50 meV left. The size correction (after Kumagai and Oba) uses a static permittivity of 14.9 to 15.8 by axis.", "Only the nearest neighbours are listed, so longer bonds may be left out.", "A shallow level's depth isn't the hybrid's own, since the model takes its mass and permittivity from the study in r²SCAN.", "The remaining notes are on the crystal's structure and ground state.", "Without spin–orbit coupling, the gap in r²SCAN+rVV10 of a compound of Pb, Bi or Po can be far wider than the real one, as it is in PbTe and Bi₂Te₃.", "With spin–orbit coupling a gap in r²SCAN+rVV10 is usually too narrow, so it needn't be nearer the real one than the gap without."], "caution": "Some of these results are doubtful; see the notes after them.", "structure": {"cell": {"a": 4.822, "b": 18.128, "c": 7.845}, "sites": [["Sr", "4a", 0, 0.0262, 0], ["Sr", "4a", 0, 0.1993, 0.3149], ["Mg", "4a", 0, 0.4051, 0.1557], ["Bi", "4a", 0, 0.173, 0.7501], ["Sb", "4a", 0, 0.4371, 0.7875]], "relaxed_in": "r²SCAN+rVV10", "starting_structure": "a calculated one from the Open Quantum Materials Database"}, "values": {"host_band_gap_eV": 1.25, "stable_charges": [0, -1], "transition_levels": [{"charges": "0/-1", "above_valence_band_eV": 0.03, "below_conduction_band_eV": 1.22, "kind": "shallow acceptor"}]}, "ground_state": {"method": "r²SCAN+rVV10", "program": "our DFT code", "energy_above_hull_meV_per_atom": 0, "magnetic_order": "none"}, "notes_on_the_results": {"notes": ["VASP then ran DD-RSH-CAM on two of the defect's structures and on the perfect cell, with the atoms held. Those are the states that were stable in r²SCAN or might become so, and the hybrid hasn't tested any other charge. The valence-band top is the perfect cell's highest level, moved by r²SCAN's step from its k-point to the true top, and the gap of 1.2 eV is DD-RSH-CAM's by our DFT code. These values leave out spin–orbit coupling, which narrows the ground state's gap by 0.34 eV. DD-RSH-CAM's share of exact exchange falls from 100% at short range to 11% at long range, which is the inverse of the crystal's electronic permittivity, and is half way between at 0.4 Å.", "As the Fermi level rises through the gap, the defect's charge goes from 0 to −1. (0/−1) is shallow: no deeper state of its hole was found, and a hydrogen-like model with a calculated band mass of 0.44 free-electron masses binds it by roughly 0.025 eV. No positive state was found to be stable in the gap.", "Counting from the valence-band top, the study from r²SCAN+rVV10's energies, in HSE06's gap of 1.2 eV, has (0/−1) shallow, about 0.025 eV from the valence-band top by a hydrogen-like model.", "At a charge of −1, it has 2 Bi at 2.88 Å, 2 Sb at 2.96 to 3.10 Å and 2 Sr at 3.39 Å, where Mg had 2 Bi at 2.89 Å, 2 Sb at 2.95 to 3.04 Å and 2 Sr at 3.48 Å.", "In DD-RSH-CAM some of the charge is in a band at a charge of 0, so that state is left out.", "These further numbers aren't settled. A state at a charge of 0 isn't counted, since some of the charge is in a band. If it is counted, then by DD-RSH-CAM's own states, at 0 and −1, (0/−1) lies 0.14 eV above the valence-band top. The energy of so spread a hole depends on the cell. At its one k-point, the perfect crystal's highest filled level lies 0.19 eV below the valence-band top, and the hole gains up to 0.17 eV by exchange with itself."]}, "run_times": {"this_property": ["Our DFT code, r²SCAN DFPT permittivity and Born charges with their ground state (10 atoms, 80 k-points, 270-point k-mesh for the density and further k-points of its own for the field's response): 85 s on 16 vCPUs (AMD EPYC).", "Our DFT code, RPA@r²SCAN dielectric matrix at one q-point with its ground state (10 atoms, 3 k-points, 1,431 empty bands, 150 eV screening cutoff): 34 s on 16 vCPUs (AMD EPYC).", "Our DFT code, DD-RSH-CAM single point (10 atoms, 48 k-points): 88 s on 16 vCPUs (AMD EPYC).", "Our DFT code, DD-RSH-CAM's screened stand-in single point with band energies (10 atoms, 48 k-points, bands at 1 k-point): 94 s on 16 vCPUs (AMD EPYC).", "Our DFT code, r²SCAN single point, 2 runs (10 atoms): 14 s (36 k-points) and 28 s (144 k-points) on 4 vCPUs (AMD EPYC).", "Our DFT code, r²SCAN single point with band energies, 2 runs (10 atoms, 36 k-points): 17 s (bands at 17 k-points) and 34 s (bands at 62 k-points) on 4 vCPUs (AMD EPYC).", "Our DFT code, HSE06 single point with band energies (10 atoms, 48 k-points, bands at 1 k-point): 2.0 min on 16 vCPUs (AMD EPYC).", "Our DFT code, r²SCAN single point with band energies (10 atoms, 48 k-points, bands at 4 k-points): 8 s on 4 vCPUs (AMD EPYC).", "Our DFT code, r²SCAN DFPT Γ-point phonons, permittivity and Born charges with their ground state (10 atoms, 80 k-points, 270-point k-mesh for the density and further k-points of its own for the field's response): 1.7 min on 16 vCPUs (AMD EPYC).", "pydefect, finite-size charge corrections, 8 runs: 2 s each on 4 vCPUs, summing to 16 s.", "Its runs, timed or not, include those on the perfect crystal, and the semilocal search for the defect's structures."]}}